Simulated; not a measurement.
{"formula": "Ac3AgHg2", "space_group": "Cmmm", "property": "orbital make-up of the electronic states", "method": {"name": "r²SCAN, with Löwdin's projections of the states", "program": "our DFT code", "known_error": "In our tests on 61 crystals, our DFT code and VASP agreed within 0.05 eV on a centre and 1 point on a share nine times in ten, but another choice of orbitals often changes a share by 10 to 60% of itself, and typically moves a centre by 0.1 eV, or by 0.3 for an early metal's d and 0.7 for a metal's p."}, "notes": ["Our DFT code projects the states on free atoms' orbitals, made orthogonal by Löwdin's method, and our own script averages over energy, so counts and shares are approximate.", "A shell's centre is the mean energy of the middle 80% of its filled states, over all its element's atoms, and its marks are the means around their 10% and 90% points. Its count includes its share of the bonds, so a formally empty shell has one too.", "Energies are from the Fermi level, and states are counted down to −12 eV, or −17 for Ac 6d and Hg 5d. A shell may have gaps between its marks, so its centre is a mean and needn't be a level. Weight in a distant band can pull a mark far out, and the centre too.", "Densities of states are of both spins, and are converged to about 5%, except beside narrow peaks and in dips. Those at the Fermi level are averaged over about 0.1 eV, so beside a steep edge they take in its tail.", "The rest of the states lies in shells that aren't named, such as most elements' outer s, or in no orbital, as between the atoms. Most metals' empty p shells aren't projected on, so their neighbours' counts and shares take in part of that weight.", "The d shell of Ac is wide enough to take in part of the neighbours' states, so its weight in the filled states and at the Fermi level can be too high.", "The f shell of Ac is empty in the free atom, so its count is mixed in from other states, and its weight in the filled states and at the Fermi level depends much on the projection.", "These states are calculated without spin–orbit coupling, which would split Hg 5d."], "structure": {"cell": {"a": 5.67, "b": 16.957, "c": 4.012}, "sites": [["Ac", "2a", 0, 0, 0], ["Ac", "4i", 0, 0.3365, 0], ["Ag", "2c", 0.5, 0, 0.5], ["Hg", "4j", 0, 0.1683, 0.5]], "relaxed_in": "r²SCAN", "starting_structure": "a calculated one from the Alexandria database"}, "values": {"filled_shells": {"Ac 6d": {"electrons_per_atom": 2.5, "centre_eV": -2.16, "lower_mark_eV": -6.7, "upper_mark_eV": -0.3}, "Ac 5f": {"electrons_per_atom": 0.4, "centre_eV": -2.15, "lower_mark_eV": -6.4, "upper_mark_eV": -0.3}, "Ag 4d": {"electrons_per_atom": 9.7, "centre_eV": -5.08, "lower_mark_eV": -5.3, "upper_mark_eV": -4.8}, "Hg 5d": {"electrons_per_atom": 9.8, "centre_eV": -7.75, "lower_mark_eV": -7.9, "upper_mark_eV": -7.6}}, "states_at_the_fermi_level_per_eV_per_atom": 0.83, "mean_states_per_eV_per_atom_in_ranges_from_the_fermi_level": {"−1.5 to 0 eV": 0.68, "−0.3 to 0 eV": 0.54, "0 to 0.3 eV": 1.32, "0 to 1.5 eV": 1.09}, "shares_at_the_fermi_level_percent": {"Ac 6d": 75, "Ac 5f": 9, "Hg 5d": 2, "Ag 4d": 2, "the rest": 13}, "states_at_the_fermi_level_per_eV_per_atom_of_its_element": {"Ac 6d": 1.24, "Ac 5f": 0.14, "Ag 4d": 0.078, "Hg 5d": 0.041}}, "ground_state": {"method": "r²SCAN", "program": "our DFT code", "energy_above_hull_meV_per_atom": 0, "magnetic_order": "none"}, "notes_on_the_results": {"notes": ["Within 1.5 eV of the Fermi level the density of states, per eV and atom and averaged over about 0.1 eV, is highest (1.51) at +1.25 eV. Within 1.5 eV of the Fermi level it is lowest (0.41) at +0.65 eV."]}, "run_times": {"this_property": ["Our DFT code, r²SCAN single point with density of states (6 atoms, 441 k-points, 2,304-point k-mesh for the density of states): 53 s on 16 vCPUs (Intel Xeon)."]}}